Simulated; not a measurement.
{"formula": "SrSnSe2", "space_group": "Pmn2_1", "property": "relaxed structure and formation energy", "method": {"name": "r²SCAN+rVV10", "program": "dft"}, "notes": ["A learned potential took the relaxation's first steps, and DFT finished it. No distortion of lower symmetry was looked for, except any that an order of spins or orbitals brings, so the crystal may be unstable against one.", "The values with spin–orbit coupling rest on a further run, with no atom moved. All the others leave it out.", "The hull is built from a list of measured and predicted phases of these elements, in the same method. Most of those were relaxed by a learned potential and then loosely by DFT, which in a few left the potential's cell as it was.", "A label such as Se1 counts that element's sites, in the structure's order.", "The formation energy is relative to fcc Sr (ferromagnetic in r²SCAN+rVV10, unlike the real metal; the moments lower that metal by about 8 meV per Sr atom), grey Sn and trigonal Se."], "caution": "Some of these results are doubtful; see the notes after them.", "values": {"formation_energy_eV_per_atom": -1.391, "energy_above_hull_meV_per_atom": 42, "cohesive_energy_eV_per_atom": 4.09, "band_gap_eV": 0.78, "gap_is_direct": false, "least_direct_gap_eV": 0.81, "density_g_per_cm3": 5.19, "volume_Å3_per_atom": 29.15, "magnetic_order": "none", "formation_energy_with_spin_orbit_eV_per_atom": -1.385, "band_gap_with_spin_orbit_eV": 0.71, "least_direct_gap_with_spin_orbit_eV": 0.74, "dimensions_of_bonding": 3, "is_polar": true, "nearest_neighbours_Å": {"Sn–Se": 2.86, "Sr–Se": 3.07}, "neighbours": {"Sr": "6 Se at 3.07 to 3.15 Å [SrSe₆ octahedron, angles 86 to 95°]", "Sn": "6 Se at 2.86 to 3.31 Å [SnSe₆ octahedron, uneven bonds, angles 81 to 98°]", "Se1": "5 Sn (2 at 2.86, 1 at 3.01 and 2 at 3.31 Å) and 1 Sr at 3.11 Å", "Se2": "5 Sr (2 at 3.07, 2 at 3.08 and 1 at 3.15 Å) and 1 Sn at 3.08 Å"}, "lowest_mixture_of_other_formulas": [{"formula": "SnSe", "space_group": "Pnma", "share_of_atoms": 0.5, "formation_energy_eV_per_atom": -0.478, "structure_is_from": "the Materials Project"}, {"formula": "SrSe", "space_group": "Fm-3m", "share_of_atoms": 0.5, "formation_energy_eV_per_atom": -2.388, "structure_is_from": "the Materials Project"}], "energy_above_that_mixture_meV_per_atom": 42}, "structure": {"cell": {"a": 4.314, "b": 12.328, "c": 4.385}, "sites": [["Sr", "2a", 0, 0.1289, 0], ["Sn", "2a", 0, 0.6232, 0.0005], ["Se", "2a", 0, 0.3801, 0.9292], ["Se", "2a", 0, 0.8733, 0.0017]], "relaxed_in": "r²SCAN+rVV10", "before_relaxation": {"source": "a calculated one from the Open Quantum Materials Database", "space_group": "Pmn2_1", "cell": {"a": 4.346, "b": 12.409, "c": 4.408}, "sites": [["Sr", "2a", 0, 0.1287, 0], ["Sn", "2a", 0, 0.6234, 0.0099], ["Se", "2a", 0, 0.3795, 0.9649], ["Se", "2a", 0, 0.8728, 0.0011]]}}, "notes_on_the_results": {"notes": ["Through its 6 Se, Sr shares edges with 8 Sr and 4 Sn, and corners with 4 Sr (Sr–Se–Sr 179°) and 2 Sn. Through its 6 Se, Sn shares edges with 4 Sr and 8 Sn, and corners with 2 Sr and 4 Sn (Sn–Se–Sn 172°).", "Another structure of this formula, one from Alexandria in space group Cm, lies 23 meV per atom below the crystal. That structure has a formation energy of −1.415 eV per atom and 29.4 Å³ per atom, and is listed with 4 atoms in its primitive cell. On its own mesh of k-points, that structure's gap is 0.6 eV in r²SCAN+rVV10 (a full calculation, which looks between those k-points, may find it up to 1 eV narrower, or closed).", "No moments survive from a start with parallel spins.", "The band gap is indirect, from a point near k = (0, 0.46, 0.46) to a point near k = (0, 0, 0.45). At their nearest, the two edges' k-points lie 0.24 Å⁻¹ apart. The least direct gap lies at a point near k = (0, 0.39, 0.46). Here k is in the reciprocal axes of the conventional cell.", "At its size, the gap in r²SCAN+rVV10 is typically 20 to 40% too narrow, by our tests, and can be under half the real one."], "on_the_method": {"known_error": "On compounds with a large volume per atom in our tests, it missed measured formation enthalpies by 0.06 eV per atom and volumes by 1.7% on average. Its competing phases and elements may have used any of our builds. Put on one zero, their energies agreed within 0.13 meV per atom in nine of ten, but about one magnetic run in fifty ended in another state."}}, "run_times": {"relaxation_and_ground_state": ["The learned potential PET-MAD, first guess at the structure, which DFT may not use (8 atoms): 12 s on 4 vCPUs (AMD EPYC).", "r²SCAN+rVV10 single point, 3 runs (8 atoms): from 10 s (32 k-points) to 19 s (168 k-points) on 4 vCPUs (AMD EPYC), summing to 48 s.", "r²SCAN+rVV10 relaxation (8 atoms, 36 k-points, 5 steps): 20 s on 4 vCPUs (AMD EPYC).", "r²SCAN+rVV10 single point with band energies (8 atoms, 36 k-points, bands at 84 k-points): 10 s on 16 vCPUs (AMD EPYC).", "r²SCAN+rVV10 single point with band energies, 5 runs (8 atoms, 36 k-points): from 13 s (bands at 10 k-points) to 18 s (bands at 30 k-points) on 4 vCPUs (AMD EPYC), summing to 73 s.", "r²SCAN+rVV10+SOC single point with band energies (8 atoms, 32 k-points, bands at 13 k-points): 9 s on 16 vCPUs (AMD EPYC).", "r²SCAN+rVV10+SOC single point with band energies (8 atoms, 32 k-points, with a search for the band edges over many further k-points): 50 s on 4 vCPUs (Intel Xeon).", "Together these used 19 vCPU-minutes."]}}